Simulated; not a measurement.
{"formula": "WICl3", "space_group": "C2/c", "property": "refractive index and optical absorption", "method": {"name": "r²SCAN+U+rVV10 by independent particles, moved to HSE06's gap, without excitons, local fields, phonons or spin–orbit coupling", "program": "dft", "known_error": "We have no test on magnets, and in our tests on 54 other crystals with direct gaps over 1.2 eV, it missed the refractive index measured below the gap by 3% on average."}, "notes": ["Spin–orbit coupling, which is left out, may change the gap and this spectrum.", "The onsets share the error of HSE06's gap. In our one test on a magnet of a 4d or 5d metal HSE06's gap was about 2 eV wider than the measured one, and in 44 magnetic insulators of 3d metals it missed by 0.7 eV on average.", "Coordinates of k are in the reciprocal axes of the conventional cell.", "The remaining notes are on the crystal's structure and ground state.", "The magnetic orders were compared without spin–orbit coupling, which is strong on W, and can change which is lowest.", "r²SCAN+U+rVV10 can choose the wrong magnetic order, or give one to a crystal that really has none.", "With a U, an order of the d orbitals can distort a crystal far more than it really does."], "caution": "The crystal's structure or ground state is in some doubt; see the notes after the results.", "structure": {"cell": {"a": 11.114, "b": 9.243, "c": 11.095, "beta": 93.76}, "sites": [["W", "8f", 0.1322, 0.245, 0.382], ["I", "4e", 0, 0.037, 0.25], ["I", "4e", 0, 0.4562, 0.25], ["Cl", "8f", 0.0143, 0.2523, 0.9784], ["Cl", "8f", 0.2291, 0.2503, 0.7654], ["Cl", "8f", 0.2481, 0.0645, 0.4987]], "relaxed_in": "r²SCAN+U+rVV10 (U = 3 eV on W)", "starting_structure": "a calculated one from the Alexandria database"}, "values": {"refractive_index_at_long_wavelengths": 2.28, "electronic_permittivity": 5.21, "refractive_index_at_589_nm": 2.29, "refractive_index_at_589_nm_by_polarisation": {"along b": 2.1, "at 42° from a": 2.22, "at 39° from c": 2.52}, "birefringence_at_long_wavelengths": 0.159, "birefringence_at_589_nm": 0.42, "abbe_number": null, "onset_of_direct_absorption_at_1_per_μm_eV": 1.51, "onset_above_band_gap_eV": 0.38, "onset_of_direct_absorption_at_10_per_μm_eV": 1.95, "direct_absorption_at_589_nm_per_μm": 4.1, "efficiency_of_an_ideal_solar_cell_0.5_μm_thick_by_direct_absorption_percent": 20.9}, "ground_state": {"method": "r²SCAN+U+rVV10", "program": "dft", "energy_above_hull_meV_per_atom": 117, "magnetic_order": "antiferromagnetic"}, "notes_on_the_results": {"notes": ["Every transition is moved down by 0.02 eV, which makes the least direct gap 1.26 eV, as in HSE06. The band gap in HSE06 is 1.13 eV, and without phonons nothing is absorbed between the two.", "The transition across r²SCAN+U+rVV10's least direct gap, at the zone-boundary point k = (0.5, 0.5, 0), is forbidden or nearly so: its Kane energy 2|p|²/m is under 0.01 eV. No transition at that point up to 3.0 eV higher has a mean Kane energy of 1 eV.", "Some polarisation reaches 1 per μm at 1.43 eV, and at 1.77 eV all of them do, a spread of 0.34 eV. The first polarisation lies at 33° from c and the last at 24° from a, 37° apart. In between, the strongest absorption falls back to 0.49 per μm, at 1.57 eV.", "Up to 8 eV, the mean ε₂, smoothed by 0.1 eV, has peaks of 1.7 at 2.0 eV, 4.6 at 5.1 eV and 4.3 at 6.2 eV.", "Light of 589 nm lies above the direct gap, so the index there is the real part of a complex one, which we haven't tested and which can change fast with the wavelength. The mean index doesn't rise from 656 nm to 486, where it is 2.66 and 2.37, so it has no Abbe number.", "Sunlight (AM1.5G) offers 43.5 mA/cm² above the band gap of 1.13 eV, of which a film 500 nm thick on a mirror, with no reflection at its front, absorbs 27.5 by direct transitions. With only the radiative loss of a perfect absorber with that gap, a film's efficiency would be 20.9%.", "In a magnet one shift for all transitions is crude, and those within an ion's own shell, which colour many such crystals, are missing. Local fields would lower the index and the absorption most for light polarised perpendicular to its chains. If p, d or f levels of W and I form a band edge, spin–orbit coupling mixes them, which can brighten a weak or forbidden transition, though not one that parity forbids, and can shrink the spread between polarisations.", "The remaining notes are on the crystal's structure and ground state.", "The crystal's relaxation began in space group Immm with 10 atoms in the primitive cell, and didn't keep that symmetry.", "A U works against bonds between atoms of Mo or W, and favours moments in their place. In this crystal, atoms of Mo or W have moments, and their polyhedra share edges or faces. Not all such neighbours really bond. But if these do, their moments, their couplings and the gap may be false, and a form with shorter bonds may be more stable.", "The gap in r²SCAN+U+rVV10 may be too narrow, but a U on Mo or W can also open a gap in a crystal that is really a metal."]}, "run_times": {"this_property": ["HSE06 single point with band energies (20 atoms, 16 k-points, bands at 3 k-points, spin-polarised): 2.7 min on 16 vCPUs (Intel Xeon).", "HSE06 single point with band energies (20 atoms, 16 k-points, bands at 3 k-points, spin-polarised): 2.9 min on 32 vCPUs (Intel Xeon).", "PBEsol+U single point, 2 runs (20 atoms, 4 k-points, spin-polarised): 10 to 12 s each on 4 vCPUs (Intel Xeon).", "PBEsol+U search for the lowest filling of the orbitals (20 atoms, 4 k-points, spin-polarised, light settings): 1.7 min on 4 vCPUs (Intel Xeon).", "r²SCAN+U+rVV10 single point with independent-particle optics (20 atoms, 75 k-points, 225 bands, k·p interpolation between the k-points, spin-polarised): 68 s on 16 vCPUs (AMD EPYC).", "r²SCAN+U+rVV10 single point with independent-particle optics (20 atoms, 75 k-points, 1 k-point for the optics, 52 empty bands, spin-polarised): 2.9 min on 16 vCPUs (Intel Xeon).", "Together these used 3.5 vCPU-hours."]}}